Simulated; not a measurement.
{"formula": "Ca2PbUS6", "space_group": "R3", "property": "refractive index and optical absorption", "method": {"name": "r²SCAN+rVV10 by independent particles, moved to HSE06's gap, without excitons, local fields, phonons or spin–orbit coupling", "program": "dft", "known_error": "In our tests on 54 crystals with direct gaps over 1.2 eV, it missed the refractive index measured below the gap by 3% on average, while Abbe numbers were about a quarter too high, and absorption near the edge was often only half the measured."}, "notes": ["The onsets share the error of HSE06's gap. In our three tests on gaps that end in an empty f level, HSE06 without spin–orbit coupling lay 0 to 1.1 eV above the measured optical gap.", "The remaining notes are on the crystal's structure and ground state.", "Without spin–orbit coupling, the gap in r²SCAN+rVV10 of a compound of Pb, Bi or Po can be far wider than the real one, as it is in PbTe and Bi₂Te₃.", "With spin–orbit coupling a gap in r²SCAN+rVV10 is usually too narrow, so it needn't be nearer the real one than the gap without."], "caution": "Some of these results are doubtful; see the notes after them.", "structure": {"cell": {"a": 6.976, "c": 18.563}, "sites": [["Ca", "3a", 0, 0, 0], ["Ca", "3a", 0, 0, 0.4857], ["Pb", "3a", 0, 0, 0.2004], ["U", "3a", 0, 0, 0.686], ["S", "9b", 0.0078, 0.7178, 0.5988], ["S", "9b", 0.0106, 0.3739, 0.4263]], "relaxed_in": "r²SCAN+rVV10", "starting_structure": "a calculated one from the Alexandria database"}, "values": {"refractive_index_at_long_wavelengths": 2.69, "electronic_permittivity": 7.23, "refractive_index_at_589_nm": 3.35, "refractive_index_at_589_nm_by_polarisation": {"across c": 3.43, "along c": 3.21}, "birefringence_at_long_wavelengths": 0.03, "birefringence_at_589_nm": 0.212, "abbe_number": null, "onset_of_direct_absorption_at_1_per_μm_eV": 1.86, "onset_above_band_gap_eV": 0.31, "onset_of_direct_absorption_at_10_per_μm_eV": 2.19, "direct_absorption_at_589_nm_per_μm": 7.9, "efficiency_of_an_ideal_solar_cell_0.5_μm_thick_by_direct_absorption_percent": 21.9}, "ground_state": {"method": "r²SCAN+rVV10", "program": "dft", "energy_above_hull_meV_per_atom": 109, "magnetic_order": "none"}, "notes_on_the_results": {"notes": ["Every transition is moved up by 0.97 eV, which makes the least direct gap 1.65 eV, as in HSE06. The band gap in HSE06 is 1.55 eV, and without phonons nothing is absorbed between the two.", "The transition across r²SCAN+rVV10's least direct gap, at Γ, is forbidden or nearly so: its Kane energy 2|p|²/m is under 0.01 eV. No transition at that point up to 3.0 eV higher has a mean Kane energy of 1 eV.", "Some polarisation reaches 1 per μm at 1.84 eV, and at 1.99 eV all of them do, a spread of 0.15 eV. By axis, it is first reached at 1.99 eV across c and 1.84 eV along c.", "Up to 9 eV, the mean ε₂, smoothed by 0.1 eV, has peaks of 6.1 at 2.4 eV, 8.5 at 2.9 eV and 7.3 at 5.8 eV.", "Light of 589 nm lies above the direct gap, so the index there is the real part of a complex one, which we haven't tested and which can change fast with the wavelength. The mean index doesn't rise from 656 nm to 486, where it is 3.25 and 2.41, so it has no Abbe number.", "Sunlight (AM1.5G) offers 27.2 mA/cm² above the band gap of 1.55 eV, of which a film 500 nm thick on a mirror, with no reflection at its front, absorbs 19.1 by direct transitions. With only the radiative loss of a perfect absorber with that gap, a film's efficiency would be 21.9%. That is as uncertain as the absorption near the edge.", "The shift exceeds the gap that it corrects, so the strength of the absorption near the edge is uncertain. With an empty 5f shell, the real absorption can begin far under HSE06's gap. UO₃'s begins about 1 eV under it (Wei et al., Chem. Sci. 16, 6744, 2025), and uranyl salts absorb from 2.5 eV (Skrodzki et al., Sci. Rep. 8, 11629, 2018), though our HSE06 gives UO₂F₂ a gap of 5.0 eV. If p, d or f levels of Pb and uranium form a band edge, spin–orbit coupling mixes them, which can brighten a weak or forbidden transition, though not one that parity forbids, and can shrink the spread between polarisations. r²SCAN+rVV10 misplaces the f levels of uranium, so the transitions from or to them are unreliable.", "Spin–orbit coupling, which is left out, narrows the least direct gap by 0.29 eV, and may move the onsets by as much. The absorption at 589 nm could then be much stronger. A solar cell's efficiency could be far from this one."]}, "run_times": {"this_property": ["HSE06 single point (10 atoms, 4×4×4 k-mesh): 63 s on 16 vCPUs (Intel Xeon).", "r²SCAN+rVV10 single point with independent-particle optics (10 atoms, 5×5×5 k-mesh, 112 bands, k·p interpolation between the k-points): 75 s on 4 vCPUs (Intel Xeon).", "r²SCAN+rVV10 single point with independent-particle optics (10 atoms, 5×5×5 k-mesh, 1 k-point for the optics, 38 empty bands): 81 s on 4 vCPUs (Intel Xeon).", "Together these used 27 vCPU-minutes."]}}